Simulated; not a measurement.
{"formula": "LiBr", "space_group": "Fm-3m", "property": "the elastic constants, and the bulk, shear and Young's moduli", "method": {"name": "small strains, starting from the crystal as relaxed in r²SCAN+rVV10", "program": "our DFT code", "run_in": "r²SCAN+rVV10", "as_run": ["Our DFT code strained the relaxed crystal, in r²SCAN+rVV10."], "in_general": "The cell is strained slightly along each independent direction, its atoms are relaxed, and the elastic constants are read from the stresses, in the ground state's own method and magnetic order. The moduli are Hill's means for a dense polycrystal at 0 K. They say how a perfect crystal gives at first, and nothing of when it yields or breaks. Our DFT code, VASP or ABINIT gives the forces and stresses, and our own scripts fit the constants to them. Outside our DFT code they also relax the atoms, and they correct VASP's stress for its cutoff."}, "notes": ["Our DFT code strained the relaxed crystal, in r²SCAN+rVV10."], "structure": {"cell": {"a": 5.438}, "sites": [["Li", "4a", 0, 0, 0], ["Br", "4b", 0.5, 0.5, 0.5]], "relaxed_in": "r²SCAN+rVV10", "starting_structure": "a measured one from the Crystallography Open Database"}, "values": {"bulk_modulus_in_GPa": 30, "shear_modulus_in_GPa": 20, "Young's_modulus_in_GPa": 50}, "notes_on_the_results": {"notes": ["Elastic constants in GPa (atoms relaxed under strains of about 1%): C₁₁ = 53.8, C₁₂ = 18.0, C₄₄ = 22.1.", "A polycrystal, by Hill's mean: bulk modulus 30.0 GPa, shear modulus 20.3 GPa, Young's modulus 49.7 GPa, Poisson's ratio 0.22."]}, "run_times": {"this_calculation": ["Our DFT code, r²SCAN+rVV10 relaxation in a fixed cell for the elastic constants, 2 runs (2 atoms, 432 k-points, 1 step): 3 to 7 s each on 4 vCPUs (Intel Xeon)."]}}